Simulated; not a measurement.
{"formula": "Mg3Ga2Br8", "space_group": "C2/m", "property": "band gap", "method": {"name": "HSE06, without phonons or spin–orbit coupling, but for the values that name the coupling", "program": "dft"}, "notes": ["HSE06's band edges were sought on its k-mesh, at points where the ground state's bands lie at or near their edges, and where its own levels pointed to a narrower gap. So a place that symmetry doesn't fix is usually taken from those bands, and is only rough.", "Coordinates of k are in the reciprocal axes of the conventional cell."], "structure": {"cell": {"a": 15.165, "b": 7.779, "c": 6.785, "beta": 107.68}, "sites": [["Mg", "2a", 0, 0, 0], ["Mg", "4h", 0, 0.2574, 0.5], ["Ga", "4i", 0.2737, 0, 0.8433], ["Br", "4i", 0.1023, 0, 0.4004], ["Br", "4i", 0.3894, 0, 0.5594], ["Br", "8j", 0.1024, 0.2389, 0.8969]], "relaxed_in": "r²SCAN+rVV10", "starting_structure": "a calculated one from the Alexandria database"}, "values": {"band_gap_eV": 4.03, "gap_type": "indirect", "valence_top_at": "near k = (1, 0.26, 0)", "conduction_bottom_at": "zone-boundary point k = (1, 0, 0)", "least_direct_gap_eV": 4.07, "least_direct_gap_at": "zone-boundary point k = (1, 0, 0)", "band_gap_with_spin_orbit_eV": 4.01}, "ground_state": {"method": "r²SCAN+rVV10", "program": "dft", "energy_above_hull_meV_per_atom": 84, "band_gap_eV": 3.53, "magnetic_order": "none"}, "notes_on_the_results": {"notes": ["At their nearest, the two edges' k-points lie 0.21 Å⁻¹ apart.", "The gap with spin–orbit coupling is HSE06's, less the 0.02 eV that the coupling takes from the gap in r²SCAN on this structure."], "on_the_method": {"known_error": "In our tests on ten ionic halides to which it gave 4 to 6 eV, HSE06 was 1.1 to 2.6 eV narrower than the measured band gap."}}, "run_times": {"this_property": ["HSE06 single point with band energies (13 atoms, 16 k-points, bands at 6 k-points): 17 s on 16 vCPUs (Intel Xeon).", "r²SCAN single point (13 atoms, 30 k-points): 13 s on 4 vCPUs (Intel Xeon).", "r²SCAN single point (13 atoms, 120 k-points): 10 s on 16 vCPUs (Intel Xeon).", "r²SCAN single point with band energies (13 atoms, 30 k-points, bands at 79 k-points): 7 s on 16 vCPUs (AMD EPYC).", "r²SCAN single point with band energies, 2 runs (13 atoms, 30 k-points): 14 s (bands at 33 k-points) and 19 s (bands at 15 k-points) on 4 vCPUs (Intel Xeon).", "r²SCAN+SOC single point with band energies (13 atoms, 30 k-points, with a search for the band edges over many further k-points): 24 s on 16 vCPUs (Intel Xeon).", "Together these used 19 vCPU-minutes.", "Of these, the runs added for a study of the band edges with spin–orbit coupling (methods run: r²SCAN, r²SCAN+SOC) used 14 vCPU-minutes.", "A calculation may also rest on runs that weren't added for it."]}}